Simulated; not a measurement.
{"formula": "Y2ScAu6", "space_group": "C2/m", "property": "Mössbauer parameters", "of": {"nucleus": "197Au"}, "method": {"name": "r²SCAN", "program": "dft", "known_error": "Those of linear gold(I) were 11 to 38% too small, and those of square-planar gold(III) up to 1.9 mm/s off, most of all where the measured one is near zero."}, "notes": ["Spin–orbit coupling is left out, which can move the gradients at and beside Au. In our tests it moved some heavy elements' by next to nothing, and Bi's in Bi₂Se₃ by over half.", "Where the asymmetry is near 1, the signs and Vzz's axis say little.", "The line was fitted to shifts from −1.47 to +2.45 mm/s, so one outside that range may be further off."], "structure": {"cell": {"a": 5.162, "b": 15.876, "c": 5.146, "beta": 119.82}, "sites": [["Y", "4g", 0, 0.3351, 0], ["Sc", "2c", 0, 0, 0.5], ["Au", "4i", 0.3435, 0, 0.1735], ["Au", "8j", 0.1624, 0.1611, 0.3347]], "relaxed_in": "r²SCAN", "starting_structure": "a calculated one from the Alexandria database"}, "values": {"sites": {"Au1": {"isomer_shift_mm_per_s": null, "quadrupole_splitting_mm_per_s": -1.29, "Vzz_1e21_V_per_m2": -12.0, "asymmetry": 0.22, "Vzz_axis": "at 38° to its shortest bond (to Au)"}, "Au2": {"isomer_shift_mm_per_s": null, "quadrupole_splitting_mm_per_s": -1.32, "Vzz_1e21_V_per_m2": -11.1, "asymmetry": 0.89, "Vzz_axis": "at 23° to its shortest bond (to Au)"}}}, "ground_state": {"method": "r²SCAN", "program": "dft", "energy_above_hull_meV_per_atom": 94, "magnetic_order": "none"}, "notes_on_the_results": {"notes": ["The parameters are for atoms at rest. Velocities are for the γ ray of 77.3 keV. The splitting has the sign of eQVzz, for the ground level's tabulated quadrupole moment Q of +547 mb (Stone, IAEA, INDC(NDS)-0833, 2021). A site's number counts its element's sites in the structure's order.", "At Au1 the isomer shift comes out as +4.17 mm/s.", "At Au2 the isomer shift comes out as +4.95 mm/s.", "By Löwdin's projections in the DFT code, Au1's d orbitals hold 9.66 electrons, and dxy + dx²−y² − (dxz + dyz)/2 − dz² is +0.02, with z along the axis of Vzz; Au2's d orbitals hold 9.65 electrons, and dxy + dx²−y² − (dxz + dyz)/2 − dz² is +0.02, with z along the axis of Vzz. These counts move charge from anions to cations, so they compare only between sites with like neighbours, and to about 0.03 electron. A positive imbalance makes Vzz more positive, but uneven p orbitals, which aren't counted, often outweigh it.", "The isomer shift is against a source in Pt, from the density at the nucleus by a straight line that is fitted to the measured shifts of 12 sites. It misses those by nearly a fifth of their range, so the shift isn't given as a value."]}, "run_times": {"this_property": ["r²SCAN single point with electric field gradients (9 atoms, 2,187 k-points): 2.1 min on 16 vCPUs (Intel Xeon).", "r²SCAN single point with electric field gradients on a coarser k-mesh as a check (9 atoms, 1,029 k-points): 3.1 min on 4 vCPUs (Intel Xeon).", "r²SCAN single point (9 atoms, 480 k-points): 19 s on 16 vCPUs (Intel Xeon).", "Together these used 51 vCPU-minutes."]}}